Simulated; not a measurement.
{"formula": "CuAuGa4", "space_group": "P4/mmm", "property": "relaxed structure and formation energy", "method": {"name": "r²SCAN", "program": "our DFT code", "known_error": "On alloys and other crystals with few anions or none in our tests, it missed measured formation enthalpies by 0.05 eV per atom and volumes by 1.5% on average. Its competing phases and elements may have used any of our builds. Put on one zero, their energies agreed within 0.13 meV per atom in nine of ten, but about one magnetic run in fifty ended in another state."}, "notes": ["A learned potential took the relaxation's first steps, and DFT finished it. No distortion of lower symmetry was looked for, except any that an order of spins or orbitals brings, so the crystal may be unstable against one.", "The values with spin–orbit coupling rest on a further run, with no atom moved. All the others leave it out. In our tests on six compounds, our DFT code and VASP differed by 0.01 eV per atom on average in the coupling's effect on the formation energy.", "The hull is built from a list of measured and predicted phases of these elements, in the same method. Most of those were relaxed by a learned potential and then loosely by DFT, which in a few left the potential's cell as it was.", "In our tests the cohesive energies of 22 transition metals missed by 0.4 eV per atom on average, and a compound carries its elements' errors in proportion.", "The states at the Fermi level are averaged over about 0.1 eV.", "The formation energy is relative to fcc Cu, fcc Au and α-Ga.", "Our list of phases has no other structure of this formula, so none was compared."], "structure": {"cell": {"a": 4.139, "c": 6.059}, "sites": [["Cu", "1a", 0, 0, 0], ["Au", "1d", 0.5, 0.5, 0.5], ["Ga", "4i", 0, 0.5, 0.2288]], "relaxed_in": "r²SCAN", "before_relaxation": {"source": "a calculated one from the Alexandria database", "space_group": "P4/mmm", "cell": {"a": 4.226, "c": 6.163}, "sites": [["Cu", "1a", 0, 0, 0], ["Au", "1d", 0.5, 0.5, 0.5], ["Ga", "4i", 0, 0.5, 0.2323]]}}, "values": {"formation_energy_eV_per_atom": -0.16, "energy_above_hull_meV_per_atom": 2, "cohesive_energy_eV_per_atom": 3.27, "band_gap_eV": 0.0, "states_at_fermi_level_per_eV_per_atom": 0.29, "unenhanced_sommerfeld_coefficient_mJ_per_K2_per_mol_of_atoms": 0.68, "density_g_per_cm3": 8.63, "volume_Å3_per_atom": 17.3, "magnetic_order": "none", "formation_energy_with_spin_orbit_eV_per_atom": -0.173, "band_gap_with_spin_orbit_eV": 0.0, "states_at_fermi_level_with_spin_orbit_per_eV_per_atom": 0.28, "dimensions_of_bonding": 3, "is_polar": false, "nearest_neighbours_Å": {"Cu–Ga": 2.49, "Au–Ga": 2.64}, "neighbours": {"Cu": "8 Ga at 2.49 Å [cube]", "Au": "8 Ga at 2.64 Å [cube]", "Ga": "2 Cu at 2.49 Å, 2 Au at 2.64 Å and 5 Ga (1 at 2.77 and 4 at 2.93 Å)"}, "lowest_mixture_of_other_formulas": [{"formula": "AuGa2", "space_group": "Fm-3m", "share_of_atoms": 0.5, "formation_energy_eV_per_atom": -0.225, "structure_is_from": "the Materials Project"}, {"formula": "CuGa2", "space_group": "Fm-3m", "share_of_atoms": 0.5, "formation_energy_eV_per_atom": -0.099, "structure_is_by_analogy": true}], "energy_above_that_mixture_meV_per_atom": 2}, "notes_on_the_results": {"notes": ["The CuGa₂ in the mixture lies 21 meV per atom below a measured form, which is in space group P4/mmm (COD 1524302).", "The relaxed crystal is itself among the listed phases, one from Alexandria.", "No lower state came from starting with parallel spins."]}, "run_times": {"relaxation_and_ground_state": ["The learned potential PET-MAD, first guess at the structure, which DFT may not use (6 atoms): 12 s on 4 vCPUs (AMD EPYC).", "Our DFT code, r²SCAN single point, 5 runs (6 atoms): from 6 s (294 k-points, light settings) to 12 s (864 k-points) on 4 vCPUs (AMD EPYC), summing to 42 s.", "Our DFT code, r²SCAN relaxation (6 atoms, 384 k-points, 6 steps): 15 s on 4 vCPUs (AMD EPYC).", "Our DFT code, r²SCAN relaxation (6 atoms, 864 k-points, 7 steps): 10 s on 16 vCPUs (AMD EPYC).", "Our DFT code, r²SCAN single point with band energies (6 atoms, 400 k-points, bands at 207 k-points): 14 s on 4 vCPUs (AMD EPYC).", "Our DFT code, r²SCAN single point with density of states (6 atoms, 245 k-points, 1,960-point k-mesh for the density of states): 12 s on 4 vCPUs (AMD EPYC).", "Our DFT code, r²SCAN+SOC single point with density of states (6 atoms, 245 k-points, 1,960-point k-mesh for the density of states): 16 s on 16 vCPUs (AMD EPYC).", "Together these used 13 vCPU-minutes."]}}